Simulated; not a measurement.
{"formula": "Ba6Fe8S15", "space_group": "I4/m", "property": "altermagnetism and spin splitting", "method": {"name": "r²SCAN", "program": "dft", "known_error": "Its classing of a given order agreed with a second analysis for all 137 antiferromagnets in our tests, so it is as sure as the calculated order and structure."}, "notes": ["The remaining notes are on the crystal's structure and ground state.", "r²SCAN's large moments can open a gap in a chalcogenide or pnictide of Fe, Co or Ni that is really a metal, as FeSe is, though a real gap may also be over twice as wide.", "r²SCAN can choose the wrong magnetic order, or give one to a crystal that really has none."], "values": {"is_altermagnet": false, "largest_spin_moment_within_a_sphere_μB": 3.31, "best_other_order_less_best_altermagnet_meV_per_magnetic_atom": -5.1}, "structure": {"cell": {"a": 11.55, "c": 10.15}, "sites": [["Ba", "4e", 0, 0, 0.3044], ["Ba", "8h", 0.1266, 0.2516, 0], ["Fe", "16i", 0.0636, 0.3452, 0.3703], ["S", "2a", 0, 0, 0], ["S", "4c", 0, 0.5, 0], ["S", "8h", 0.3065, 0.6105, 0], ["S", "16i", 0.078, 0.7233, 0.2304]], "relaxed_in": "r²SCAN", "starting_structure": "a measured one from the Crystallography Open Database"}, "ground_state": {"method": "r²SCAN", "program": "dft", "energy_above_hull_meV_per_atom": 14, "magnetic_order": "antiferromagnetic"}, "notes_on_the_results": {"notes": ["In the calculated order, spins are parallel out to 2.63 Å, and opposed in all of the Fe–Fe pairs at 3.67 Å and in none at 3.87 Å. The real crystal's pattern can be another.", "It isn't an altermagnet, since a translation takes one spin's atoms to the other's, which makes the two spins' bands the same at every k-point. Of the orders that were searched, the best altermagnet lies 5.1 meV per Fe higher. That compares the best order of each sort on the structure and k-points of the search's rougher runs, and so leaves out what each gains by relaxing."]}}